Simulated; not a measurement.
{"formula": "GeSeS", "space_group": "P2_1/c", "property": "self-trapping of a carrier as a small polaron", "of": {"carrier": "electron"}, "method": {"name": "r²SCAN+rVV10 supercell at one k-point, searched from several distortions in PBEsol, with the carrier's self-interaction avoided by taking its energy from an orbital of the distorted, neutral cell and its forces from a run with a twentieth of it, and corrected for the cell's size", "program": "VASP 6.6.1, with our DFT code for the permittivities, and pydefect 0.10.1 for the correction", "known_error": "In 34 cases in oxides and halides, of which only three were free holes, it agreed with measurement on whether a carrier traps itself."}, "notes": ["A starting distortion around a single atom was calculated for Ge, and for no other element.", "The remaining notes are on the crystal's structure and ground state.", "The gap in r²SCAN+rVV10 is typically 20 to 30% too narrow, by our tests."], "structure": {"cell": {"a": 6.207, "b": 8.434, "c": 5.989, "beta": 99.86}, "sites": [["Ge", "4e", 0.1269, 0.1388, 0.1275], ["Se", "4e", 0.2529, 0.6076, 0.5073], ["S", "4e", 0.2533, 0.1385, 0.4985]], "relaxed_in": "r²SCAN+rVV10", "starting_structure": "a calculated one, made by putting other elements into a structure from the Materials Project or the Crystallography Open Database and relaxing it with the learned potential PET-OMat"}, "values": {"trapping_energy_eV": 0.0}, "ground_state": {"method": "r²SCAN+rVV10", "program": "our DFT code", "energy_above_hull_meV_per_atom": 7, "magnetic_order": "none"}, "notes_on_the_results": {"notes": ["The supercell has 48 atoms, and its images lie 11.5 Å apart. In that cell, at one mean-value k-point, away from Γ, VASP relaxed two starting distortions with PBEsol, and then with r²SCAN+rVV10 the lowest that stayed localised and the likeliest that didn't. In r²SCAN+rVV10, at that k-point, the undistorted cell's lowest empty orbital is 42% on Ge, 39% on Se and 18% on S, counting only what lies within spheres about the atoms, which would miss much of it if it is s-like. The electron's level is the energy of the lowest empty orbital of the distorted, neutral cell.", "A localised electron is only metastable, and costs 0.02 eV more than a free one at the conduction-band bottom. So the trapping energy is given as 0, though that cost is within this method's error. Its level lies 0.68 eV below that edge, and the distortion costs 0.70 eV.", "26% of its orbital is on one Ge, with 30% in all on two Se and 21% in all on two S nearby. The Ge's 2 bonds to S, of 2.23 Å, lengthen by 0.11 Å, and its 2 bonds to Se, of 2.38 Å, lengthen by between 0.07 and 0.21 Å. At one S, the angle between its two bonds closes from 105° to 97°.", "These energies already include pydefect's correction for the cell's small size, mostly for the ions' polarisation beyond it. It lowers the electron's energy by 0.07 eV and deepens its level by 0.14 eV, but those parts depend on the supercell, and only the totals belong to the crystal. The correction uses a high-frequency permittivity of 5.1 to 6.1 by axis, and a static permittivity of 5.7 to 8.2 by axis."]}, "run_times": {"this_property": ["Our DFT code, r²SCAN single point, 2 runs (12 atoms): 9 s (36 k-points) and 17 s (126 k-points) on 4 vCPUs (AMD EPYC).", "Our DFT code, r²SCAN single point with band energies, 2 runs (12 atoms, 36 k-points): 8 s (bands at 56 k-points) and 12 s (bands at 95 k-points) on 16 vCPUs (AMD EPYC).", "Our DFT code, r²SCAN single point with band energies, 2 runs (12 atoms, 36 k-points): 13 s (bands at 30 k-points) and 16 s (bands at 10 k-points) on 4 vCPUs (AMD EPYC).", "Our DFT code, r²SCAN DFPT Γ-point phonons, permittivity and Born charges with their ground state (12 atoms, 60 k-points, further k-points of its own for the field's response): 53 s on 16 vCPUs (AMD EPYC).", "pydefect, finite-size charge corrections, 3 runs: 2 to 4 s each on 4 vCPUs (AMD EPYC), summing to 9 s."]}}